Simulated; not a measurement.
{"formula": "Ag3AsS4", "space_group": "P-43n", "property": "surface energy and band edges", "of": {"face": "(2 1 0)", "terminations": ["S, with Ag (out of Ag4As) at 0.12 Å, S at 1.13 Å, S at 1.57 Å, As at 1.70 Å and S at 2.26 Å beneath it as cut", "S, with Ag at 0.91 Å, S at 1.13 Å, S at 1.57 Å, Ag3As (out of Ag4As) at 1.70 Å and S at 2.26 Å beneath it as cut"]}, "method": {"name": "r²SCAN on a slab", "program": "dft"}, "notes": ["The cut isn't flat, but goes round some atoms.", "The cut breaks 12.7 Ag–S (2.62 Å) bonds per nm², for the two new faces together.", "The slab's two sides differ, so its energy and stress are their means, and any pair of numbers is in the order of the terminations.", "The slab is bare and stoichiometric. A learned potential (PET-OMat) chose its cut.", "The remaining notes are on the crystal's structure and ground state.", "r²SCAN puts Cu's and Ag's filled d levels too high, so such a compound's gap is typically 0.6 to 1.1 eV too narrow, and can close."], "caution": "Some of these results are doubtful; see the notes after them.", "structure": {"cell": {"a": 7.022}, "sites": [["Ag", "6c", 0.25, 0.5, 0], ["As", "2a", 0, 0, 0], ["S", "8e", 0.18, 0.18, 0.18]], "relaxed_in": "r²SCAN", "starting_structure": "a calculated one from the Open Quantum Materials Database", "slab": {"atoms": 96, "thickness_A": 18.8, "surface_cell": {"a": 7.02, "b": 15.7, "gamma": 90.0}}}, "values": {"mean_surface_energy_J_per_m2": null, "ionisation_energy_eV": null, "electron_affinity_eV": null}, "ground_state": {"method": "r²SCAN", "program": "dft", "energy_above_hull_meV_per_atom": 34, "magnetic_order": "none"}, "notes_on_the_results": {"notes": ["As cut, the slab has an electric field inside, from a polar cut or from charge that passes between its sides, and it wasn't relaxed. Another termination of this face needn't have one. Such a field tilts a slab's levels, and makes its energy depend on its thickness. So its figures are unreliable, and none is given as a value.", "The remaining notes are on the crystal's structure and ground state.", "The crystal lies 34 meV per atom above another structure of this formula, a measured one (COD 1509825) in space group Pmn2_1."], "on_the_method": {"known_error": "None applies, since it gives no value."}}, "run_times": {"this_property": ["The learned potential PET-OMat, first guess at the structure, which DFT may not use (16 atoms): 8 s on 4 vCPUs (Intel Xeon).", "The learned potential PET-OMat, screening and relaxations of candidate slabs, 3 runs (at most 128 atoms): from 3.6 min (1 face) to 9.9 min (8 faces) on 16 vCPUs, summing to 19 min.", "r²SCAN single point, 19 runs: from 19 s (64 atoms, 6 k-points, cell with vacuum) to 12 min (192 atoms, 16 k-points, cell with vacuum) on 16 vCPUs, summing to 56 min.", "r²SCAN single point, 4 runs: from 19 s (16 atoms, 80 k-points) to 1.8 min (32 atoms, 42 k-points) on 4 vCPUs, summing to 4.0 min.", "r²SCAN relaxation in a fixed cell, 10 runs (cell with vacuum): from 60 s (64 atoms, 8 k-points, 5 steps) to 32 min (192 atoms, 9 k-points, 14 steps) on 16 vCPUs, summing to 68 min.", "r²SCAN single point with band energies (96 atoms, 8 k-points, bands at 17 k-points, cell with vacuum): 2.3 min on 16 vCPUs (AMD EPYC).", "r²SCAN single point with band energies (16 atoms, 54 k-points, bands at 1 k-point): 11 s on 4 vCPUs (AMD EPYC).", "r²SCAN single point with band energies (192 atoms, 16 k-points, bands at 12 k-points, cell with vacuum): 15 min on 32 vCPUs (Intel Xeon).", "HSE06 single point with band energies (16 atoms, 54 k-points, bands at 1 k-point): 27 s on 16 vCPUs (AMD EPYC).", "HSE06 single point (64 atoms, 6 k-points, cell with vacuum): 10 min on 16 vCPUs (Intel Xeon).", "Together these used 50 vCPU-hours.", "These runs were for 7 cuts of its faces together."]}}